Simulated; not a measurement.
{"formula": "Ni2CuZn6", "space_group": "P-3m1", "property": "Bader charges", "method": {"name": "r²SCAN, with Bader's analysis of the density", "program": "our DFT code", "known_error": "In our tests on over 100 crystals, our DFT code's and VASP's mean charges of an element differed by 0.01 e in the median, and by about 0.3 e at most, in perchlorates, where our DFT code's match a calculation with all the electrons."}, "notes": ["Sites are numbered by element in the order of the structure's list, and are given only where an element's atoms differ by 0.05 e or more.", "A Bader charge is not an oxidation state: in a salt it's usually smaller, and in an alloy it also counts how the atoms share the space.", "Our own script averages the atoms' charges, and gives any maximum of the density on a bond between two like atoms of a non-metal or metalloid to those atoms.", "Electrons between the atoms, as in an electride, count as an atom's unless the density has a maximum there."], "structure": {"cell": {"a": 4.115, "c": 7.667}, "sites": [["Ni", "2d", "1/3", "2/3", 0.232], ["Cu", "1a", 0, 0, 0], ["Zn", "2c", 0, 0, 0.3171], ["Zn", "2d", "1/3", "2/3", 0.563], ["Zn", "2d", "1/3", "2/3", 0.9003]], "relaxed_in": "r²SCAN", "starting_structure": "a calculated one from the Alexandria database"}, "values": {"mean_charges_e": {"Ni": -0.33, "Cu": -0.14, "Zn": 0.13}, "charges_of_unlike_sites_e": {"Zn1": 0.11, "Zn2": 0.09, "Zn3": 0.2}, "mean_basin_volumes_Å3": {"Ni": 13.0, "Cu": 12.2, "Zn": 12.4}}, "ground_state": {"method": "r²SCAN", "program": "our DFT code", "energy_above_hull_meV_per_atom": 52, "magnetic_order": "none"}, "run_times": {"this_property": ["Our DFT code, r²SCAN single point with Bader charges (9 atoms, 972 k-points): 29 s on 4 vCPUs (AMD EPYC)."]}}